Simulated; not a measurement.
{"property": "XPS core-level shifts at a defect", "host": "diamond", "formula": "C", "space_group": "Fd-3m", "defect": "B on a site of C next to B on a site of C", "symbol": "B_C–B_C(0)", "charge": 0, "series": ["Core-level shifts of the host's atoms around a guest on a site of C next to B on a site of C in diamond"], "method": "Every value is calculated by DFT, and not measured, in the plane-wave PAW program VASP 6.6.1. The cell has 216 sites, on a lattice from r²SCAN in our DFT code, with one mean-value k-point, a cutoff of 410 eV and the PAW files B_GW and C. The start is the lowest state of this charge in an earlier search of many sites, shapes and spins, in r²SCAN and HSE06. Its relaxation is in the meta-GGA r²SCAN, as a closed shell. That state's bonds, charges and core levels are used to choose at most three atoms, within 5.5 Å of the defect. On that structure, r²SCAN, the screened hybrid HSE06 and the GGA PBEsol give each one's binding energy as the difference of two total energies (ΔSCF), without and with a whole core hole. Its electron leaves the cell, the valence electrons relax, and the atoms and the other core electrons are held. The hole has no spin, and there is no spin–orbit coupling. Such an energy holds a constant of the PAW file, so only its shift is given, from a reference in the same supercell. Our own code aligns each cell with the perfect one by its far atoms' core levels, and takes out the potential of a charged defect's images, as Kumagai and Oba's point charges (Phys. Rev. B 89, 195205) in the crystal's calculated static permittivity. The warm-ups start from neutral atoms' density, which in a charged cell draws a harmless warning from VASP's mixer (BRMIX).", "definitions": "A positive shift is to a higher binding energy. It's that between two peaks of one sample, with one Fermi level, in the limit of few defects. A defect that moves the Fermi level also moves all the peaks together, which isn't counted. A charged defect's own potential is counted, with no screening by free carriers or by a nearby defect of the other sign. The initial-state part is from the Kohn–Sham core level in the ground state, and the screening part is the rest, which is negative where the electrons screen the hole better than at the reference. The final state is the one that an SCF with a closed shell reached, and there are no satellites, widths or intensities. Few atoms lie beside a dilute defect, so a shift doesn't show that its peak could be seen. A small v is a vacancy.", "lab_check": "This method missed its lab check, whose mark was a mean miss of 25%. On 36 shifts of a host's atom with one or two known bonds changed, r²SCAN's mean miss was 0.63 eV, or 56% of the measured shifts' mean size (59% in HSE06 and 52% in PBEsol). Of the 34 that were measured at 0.3 eV or more, it gave 33 the right sign and 1 almost no shift, but it gave the smaller shift of Si–H in silicon the wrong sign. All are lines of O, C, Si, Ge or As, so no metal's line was checked, and none was measured at a lone defect in a bulk crystal. They are of the same bond at a surface, at an interface or in a film, where its strain, screening and charge differ. Our shift was too large in 13 of the 14 where our defect was charged (mostly O–H), and too small in 15 of the 22 where it was neutral. On 6 shifts between two forms of a guest, mostly in heavily doped or implanted samples, r²SCAN's mean miss was 2.55 eV (89%), with every sign right. Most of that miss is from two shifts in SiO₂ between forms of opposite charge, which it made about 2.5 times too large.", "known_error": "In our tests in r²SCAN, a cell about twice as large moved 35 shifts at 16 charged defects by a mean 0.02 eV (1.5% of their mean size) and at most 0.08, and 12 shifts at 6 neutral ones by a mean 0.04 eV (6%) and at most 0.15, at a deep defect in silicon. A cutoff of 600 eV with harder PAW files for the light elements moved 20 shifts by a mean 0.01 eV (0.7%). Like atoms' core levels in the perfect cells differ by up to 0.04 eV, and mostly by under 0.01, so a shift of under 0.1 eV means little. Searching 61 defects again, with three times the random moves, found a lower state at 7 of their 183 stable charges (4%).", "notes": ["With one k-point, atoms that should be alike beside a deep defect in silicon can differ in their places and shifts, and the most shifted of them is the one given. This host has shown the same error.", "In our test on one pair of gas molecules, the frozen core of this PAW file for B made the B 1s shift 7% larger than all-electron ΔSCF's in PySCF."], "lines": [{"line": "B 1s", "atom": "B1", "which": "the defect's own B", "neighbours_in_r²SCAN": "3 C at 1.53 Å and 1 B at 1.97 Å", "against": "the line of B_C(-1) in the same crystal", "no_value": {"r²SCAN": "With the core hole, the far atoms feel about half of the usual charge or less, by a rough test of ours. So unless a filled defect level is only polarised, the valence band may have given the defect much of an electron, leaving a hole spread over the cell, whose energy this cell can't give."}}, {"line": "C 1s", "atom": "C3", "which": "the C whose bonds the defect changes most, or one of several such, which is on or near a site of its own, 1.5 Å from the nearest part of the defect", "neighbours_in_r²SCAN": "1 B at 1.53 Å and 3 C at 1.53 to 1.57 Å", "against": "the line of C in the perfect crystal", "shift_eV": {"r²SCAN": -0.96, "HSE06": -0.91, "PBEsol": -0.95}, "agreement_between_methods": "The three methods agree on the sign. They span 0.05 eV, or 5% of their mean size.", "parts_in_r²SCAN_eV": {"initial_state": -0.92, "screening": -0.04}, "alignment_and_images_included_in_r²SCAN_eV": -0.04, "reference_sites_in_r²SCAN": [{"neighbours": "4 C at 1.54 Å"}]}, {"line": "C 1s", "atom": "C11", "which": "of the C at and around the defect, the one with the largest positive initial-state shift, which is on or near a site of its own, 2.4 Å from the nearest part of the defect", "neighbours_in_r²SCAN": "4 C at 1.54 to 1.57 Å", "against": "the line of C in the perfect crystal", "shift_eV": {"r²SCAN": 0.08, "HSE06": 0.12, "PBEsol": 0.07}, "agreement_between_methods": "The three methods don't settle the sign, as at least one is within 0.1 eV of zero. They span 0.05 eV.", "parts_in_r²SCAN_eV": {"initial_state": 0.23, "screening": -0.15}, "alignment_and_images_included_in_r²SCAN_eV": -0.04, "reference_sites_in_r²SCAN": [{"neighbours": "4 C at 1.54 Å"}]}], "structure_in_r²SCAN": {"shape": "One B lies on a 4-fold site of C, with 3 C at 1.53 Å and 1 B at 1.97 Å. One B lies on a 4-fold site of C, with 3 C at 1.53 Å and 1 B at 1.97 Å. Those two atoms are 1.97 Å apart.", "largest_force_eV_per_Å": 0.02, "triplet_above_the_closed_shell_at_this_structure_and_k_point_eV": 1.32, "nearest_and_most_shifted_atoms": {"columns": "atom, x, y and z (Å from the defect's middle), and initial-state shift (eV; B 1s and C 1s) from its own site in the perfect crystal, or for one of the defect's own atoms from its reference", "rows": ["B1 0.568 0.570 0.570 +2.73", "B2 -0.567 -0.569 -0.569 +2.73", "C3 -0.494 1.350 1.350 -0.92", "C4 0.494 -1.349 -1.349 -0.92", "C5 1.346 1.347 -0.498 -0.88", "C6 1.346 -0.498 1.347 -0.88", "C7 -1.346 -1.346 0.498 -0.88", "C8 -1.346 0.498 -1.346 -0.88", "C9 2.236 0.446 2.237 +0.23", "C10 2.236 2.237 0.446 +0.23", "C11 -2.236 -0.446 -2.236 +0.23", "C12 -2.236 -2.236 -0.446 +0.23", "C13 0.444 2.238 2.238 +0.19", "C14 -0.444 -2.238 -2.238 +0.19", "C15 1.349 -2.239 -0.450 -0.16", "C16 1.349 -0.450 -2.239 -0.16"]}, "references": {"B_C(-1)": "One B lies on a 4-fold site of C, with 4 C at 1.58 Å."}, "primitive_cell_Å": ["0.0000 1.7799 -1.7799", "-1.7799 -1.7799 0.0000", "0.0000 1.7799 1.7799"], "supercell_matrix": [[-3, 0, 3], [-3, 0, -3], [-3, -6, -3]], "nearest_image_Å": 10.7}, "run_times": ["r²SCAN relaxation in VASP, with core levels and a triplet's single point, 2 runs (216 atoms): 262 to 308 s each on 16 vCPUs (AMD EPYC).", "r²SCAN relaxation of the perfect cell in VASP, with core levels and Bader charges (216 atoms): 156 s on 16 vCPUs (AMD EPYC).", "r²SCAN single point in VASP, and its Bader charges in critic2 (216 atoms): 141 s on 16 vCPUs (AMD EPYC).", "r²SCAN single points without a core hole and with each, in VASP, from a semilocal warm-up, 3 runs (216 atoms): 139 to 530 s each on 16 vCPUs (AMD EPYC, Intel Xeon).", "HSE06 single point without a core hole, in VASP, from a semilocal warm-up, 2 runs (216 atoms): 276 to 385 s each on 16 vCPUs (AMD EPYC, Intel Xeon).", "HSE06 single point with a core hole, in VASP, from a semilocal warm-up, 3 runs (216 atoms): 319 to 334 s each on 16 vCPUs (AMD EPYC).", "PBEsol single points without a core hole and with each, in VASP, from a semilocal warm-up, 2 runs (216 atoms): 156 to 328 s each on 16 vCPUs (AMD EPYC).", "PBEsol single point without a core hole, in VASP, from a semilocal warm-up (216 atoms): 80 s on 16 vCPUs (AMD EPYC)."]}